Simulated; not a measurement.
{"material": "RuAl on ZnTe(001)", "family": "semiconductors under one contact", "design": {"semiconductor": "ZnTe", "face": "(001)", "contact": "RuAl"}, "name": "RuAl on ZnTe(001)", "semiconductor": "ZnTe", "semiconductor_face": "(001)", "contact": "RuAl", "contact_structure": "CsCl type", "contact_space_group": "Pm-3m", "spin": "none, so any magnetic order is left out", "terminating_element": null, "segregated_element": null, "method": "Periodic cells of alternating semiconductor and contact, each with two interfaces and its own orientation of the contact, which takes the strain. The learned potential PET-MAD chose each cell's endings and arrangement. Our DFT code then relaxed all but the semiconductor's middle in r²SCAN (PAW, 480 eV). A barrier joins r²SCAN's Fermi level to the bulk's HSE06 band edges through the electrostatic potential in that middle, with spin–orbit coupling in the valence edge. It and the interface energy are means of the cell's two interfaces. The interface energy is against the bulk semiconductor and the strained contact, whose strain energy is the learned potential's, at the chemical potentials given, which are in the middle of any range that is left free, and against the pure element for any added atoms. That with no reservoir has each cell at the potentials that favour it least, of those that the two crystals allow. A relaxation has settled once its forces are under 0.12 eV/Å and the next step promises under 0.03 eV, or once they are under 0.35 eV/Å and two steps have gained under 0.03 eV.", "check_against_measurements": {"summary": "The calculated electron barriers were compared with 84 published values, for cleanly laid metals and a few silicides on 16 semiconductors, and their difference between two semiconductors under one contact was 0.42 eV off (root mean square), or 0.38 eV without two partly finished cases. Diamond, SiC, GaN and ZnO were then set aside, as their barriers had been 0.6 to 1.2 eV off in separate checks of changing the contact, and on the other eleven it was 0.30 eV off, against 0.58 eV for predicting none, with barriers that were 0.16 eV too low on average, and nearly 0.4 eV on ZnS, ZnTe and CdTe. The difference between two contacts on one III–V crystal was worse than predicting none, and so was that between two nitrides or other such compounds on Si or Ge. On Ge, counting a later comparison, six of the seven contacts that were calculated under 0.35 eV measure 0.49 to 0.60. The ordered alloys, InAs, GaSb, AlSb, AlP, BP, BAs, BeTe, CdSe, the polar faces of CdS, compound contacts on any of these but Si and Ge, hole barriers, interface energies and the effect of changing the face are unchecked.", "properties": {"electron barrier": {"bar": "missed, with an error in a change of 0.42 eV, against a bar of 0.40 and 1.50 for predicting no change, once two partly finished cases are counted", "least_change_taken_as_resolved": "0.45 eV"}}, "failed": {"a barrier's change between two contacts on one III–V crystal": "an error in a change of 0.22 eV, against a bar of 0.40 and 0.17 for predicting no change", "a barrier's change between two nitrides or other such compounds on Si or Ge": "an error in a change of 0.36 eV, against a bar of 0.40 and 0.26 for predicting no change"}}, "notes": ["every interface is clean and at 0 K; the search lets the outer 3 to 4 Å of each crystal mix, which for a reactive metal can take up most or all of the contact, as that may be only 11 Å thick", "the search is short and can miss the lowest arrangement, and the barriers have no image lowering or band bending", "the k-mesh is shifted to leave out the zone's centre, so states at a band's very edge aren't sampled; a negative barrier means that the Fermi level lies in the band, and its size is rough", "VASP supplied the band edges' small steps from the k-mesh to the true extrema, and the spin–orbit shift"], "caution": "Some of these results are doubtful; see the notes after them.", "electron_barrier_eV": 1.37, "hole_barrier_eV": 0.59, "hse06_band_gap_eV": 1.96, "interface_energy_J_per_m2": 0.95, "interface_energy_with_no_reservoir_J_per_m2": 1.58, "values_are": "means over the cells", "cells_without_a_result": 0, "barrier_standard_error_eV": 0.1, "barrier_standard_error_is": "from these cells' scatter", "chemical_potentials_against_the_elements_eV": {"Zn": -0.57, "Te": -0.57, "Ru": -0.71, "Al": -0.71}, "cells": [{"contact_face": "(100)", "contact_strains_percent": [2.5, 2.5], "area_angstrom2": 37.4, "formula": "Al20Ru16Te16Zn14", "electron_barrier_eV": 1.41, "hole_barrier_eV": 0.55, "interface_energy_J_per_m2": 0.75, "k_mesh": [4, 4, 1], "largest_force_eV_per_angstrom": 0.115, "relaxation_settled": true, "thickest_mixed_layer_angstrom": 0.0, "contact_atoms": 36, "contact_atoms_over_3.6_angstrom_from_the_semiconductors": 28, "structure_from_the_learned_potential": {"lattice_angstrom": [[4.324, 4.324, 0.0], [-4.324, 4.324, 0.0], [-0.007, -0.006, 37.716]], "species": ["Al", "Al", "Al", "Al", "Ru", "Ru", "Ru", "Ru", "Al", "Al", "Al", "Al", "Te", "Te", "Zn", "Zn", "Te", "Te", "Zn", "Zn", "Te", "Te", "Zn", "Zn", "Te", "Te", "Zn", "Zn", "Te", "Te", "Zn", "Zn", "Te", "Te", "Zn", "Zn", "Te", "Te", "Zn", "Zn", "Te", "Te", "Al", "Al", "Al", "Al", "Ru", "Ru", "Ru", "Ru", "Al", "Al", "Al", "Al", "Ru", "Ru", "Ru", "Ru", "Al", "Al", "Al", "Al", "Ru", "Ru", "Ru", "Ru"], "cartesian_positions_angstrom": [[1.096, 5.402, -15.199], [-3.228, 5.402, -15.199], [3.219, 3.254, -15.198], [-1.105, 3.254, -15.198], [1.035, 7.554, -13.671], [1.035, 3.23, -13.671], [-1.045, 1.102, -13.672], [-1.045, 5.426, -13.672], [1.143, 5.395, -12.373], [-3.181, 5.395, -12.373], [-1.154, 3.261, -12.369], [3.17, 3.261, -12.369], [2.165, 4.336, -9.971], [-2.161, 4.335, -9.971], [-4.322, 4.324, -8.41], [0.001, 4.324, -8.411], [0.001, 2.163, -6.88], [0.001, 6.486, -6.88], [2.162, 6.486, -5.35], [2.162, 2.162, -5.35], [-2.162, 4.324, -3.822], [2.162, 4.324, -3.822], [4.324, 4.324, -2.293], [0.0, 4.324, -2.293], [0.0, 2.162, -0.764], [0.0, 6.486, -0.764], [2.162, 6.486, 0.764], [2.162, 2.162, 0.764], [-2.162, 4.324, 2.293], [2.162, 4.324, 2.293], [4.324, 4.324, 3.822], [0.0, 4.324, 3.822], [0.0, 2.162, 5.35], [0.0, 6.486, 5.35], [2.162, 6.485, 6.874], [2.162, 2.161, 6.873], [-2.164, 4.323, 8.403], [2.16, 4.321, 8.403], [-0.003, 4.319, 9.931], [4.321, 4.32, 9.932], [-0.005, 6.48, 11.493], [0.001, 2.157, 11.493], [1.06, 5.466, 13.897], [-1.074, 7.496, 13.896], [-1.074, 3.172, 13.896], [1.06, 1.142, 13.897], [1.089, 3.276, 15.198], [-1.103, 5.36, 15.199], [-3.234, 3.276, 15.198], [3.22, 5.36, 15.199], [1.067, 5.42, 16.725], [1.067, 1.096, 16.725], [-1.082, 3.22, 16.725], [-1.082, 7.544, 16.725], [1.073, 3.243, 18.161], [-1.09, 5.398, 18.16], [3.234, 5.398, 18.16], [1.073, 7.566, 18.161], [1.073, 5.404, 19.622], [3.232, 3.239, 19.622], [-1.092, 3.239, 19.622], [1.073, 1.08, 19.622], [1.068, 3.24, 21.084], [-1.088, 5.403, 21.084], [3.236, 5.403, 21.084], [1.068, 7.564, 21.084]]}, "structure_relaxed_in_r2scan": {"lattice_angstrom": [[4.324, 4.324, 0.0], [-4.324, 4.324, 0.0], [-0.008, -0.012, 37.73]], "species": ["Al", "Al", "Al", "Al", "Ru", "Ru", "Ru", "Ru", "Al", "Al", "Al", "Al", "Te", "Te", "Zn", "Zn", "Te", "Te", "Zn", "Zn", "Te", "Te", "Zn", "Zn", "Te", "Te", "Zn", "Zn", "Te", "Te", "Zn", "Zn", "Te", "Te", "Zn", "Zn", "Te", "Te", "Zn", "Zn", "Te", "Te", "Al", "Al", "Al", "Al", "Ru", "Ru", "Ru", "Ru", "Al", "Al", "Al", "Al", "Ru", "Ru", "Ru", "Ru", "Al", "Al", "Al", "Al", "Ru", "Ru", "Ru", "Ru"], "cartesian_positions_angstrom": [[1.145, 5.377, -15.184], [-3.179, 5.377, -15.184], [3.183, 3.29, -15.184], [-1.14, 3.29, -15.184], [1.003, 7.534, -13.669], [1.003, 3.21, -13.669], [-0.999, 1.132, -13.669], [-0.999, 5.456, -13.669], [1.19, 5.369, -12.37], [-3.134, 5.369, -12.37], [-1.185, 3.297, -12.37], [3.138, 3.298, -12.37], [2.163, 4.331, -9.956], [-2.161, 4.33, -9.956], [-4.323, 4.325, -8.4], [0.001, 4.325, -8.4], [0.0, 2.163, -6.872], [0.0, 6.487, -6.872], [2.162, 6.486, -5.35], [2.162, 2.162, -5.35], [-2.162, 4.324, -3.822], [2.162, 4.324, -3.822], [4.324, 4.324, -2.293], [0.0, 4.324, -2.293], [0.0, 2.162, -0.764], [0.0, 6.486, -0.764], [2.162, 6.486, 0.764], [2.162, 2.162, 0.764], [-2.162, 4.324, 2.293], [2.162, 4.324, 2.293], [4.324, 4.324, 3.822], [0.0, 4.324, 3.822], [0.0, 2.162, 5.35], [0.0, 6.486, 5.35], [2.162, 6.485, 6.874], [2.162, 2.161, 6.873], [-2.164, 4.323, 8.396], [2.161, 4.322, 8.396], [-0.002, 4.322, 9.923], [4.322, 4.322, 9.925], [-0.006, 6.483, 11.479], [-0.001, 2.161, 11.479], [1.03, 5.509, 13.894], [-1.041, 7.458, 13.894], [-1.041, 3.134, 13.894], [1.03, 1.185, 13.894], [1.117, 3.32, 15.193], [-1.129, 5.323, 15.193], [-3.206, 3.32, 15.193], [3.195, 5.323, 15.193], [1.037, 5.464, 16.708], [1.037, 1.14, 16.708], [-1.049, 3.179, 16.708], [-1.049, 7.503, 16.708], [1.093, 3.272, 18.162], [-1.106, 5.371, 18.161], [3.218, 5.371, 18.161], [1.093, 7.596, 18.162], [1.083, 5.41, 19.627], [3.229, 3.232, 19.627], [-1.095, 3.232, 19.627], [1.083, 1.086, 19.627], [1.043, 3.222, 21.092], [-1.055, 5.421, 21.092], [3.268, 5.421, 21.092], [1.043, 7.546, 21.092]]}}, {"contact_face": "(100)", "contact_strains_percent": [2.5, 2.5], "area_angstrom2": 93.5, "formula": "Al49Ru40Te41Zn35", "electron_barrier_eV": 1.53, "hole_barrier_eV": 0.43, "interface_energy_J_per_m2": 0.86, "k_mesh": [4, 4, 1], "largest_force_eV_per_angstrom": 0.045, "relaxation_settled": true, "thickest_mixed_layer_angstrom": 0.0, "contact_atoms": 89, "contact_atoms_over_3.6_angstrom_from_the_semiconductors": 66, "structure_from_the_learned_potential": {"lattice_angstrom": [[4.324, 8.647, 0.0], [-8.647, 4.324, 0.0], [-2.29, 3.375, 37.785]], "species": ["Al", "Al", "Al", "Al", "Al", "Al", "Al", "Al", "Al", "Al", "Ru", "Ru", "Ru", "Ru", "Ru", "Ru", "Ru", "Ru", "Ru", "Ru", "Al", "Al", "Al", "Al", "Al", "Al", "Al", "Al", "Al", "Al", "Te", "Te", "Te", "Te", "Te", "Zn", "Zn", "Zn", "Zn", "Zn", "Te", "Te", "Te", "Te", "Te", "Zn", "Zn", "Zn", "Zn", "Zn", "Te", "Te", "Te", "Te", "Te", "Zn", "Zn", "Zn", "Zn", "Zn", "Te", "Te", "Te", "Te", "Te", "Zn", "Zn", "Zn", "Zn", "Zn", "Te", "Te", "Te", "Te", "Te", "Zn", "Zn", "Zn", "Zn", "Zn", "Te", "Te", "Te", "Te", "Te", "Zn", "Zn", "Zn", "Zn", "Zn", "Te", "Te", "Te", "Te", "Te", "Zn", "Zn", "Zn", "Zn", "Zn", "Te", "Te", "Te", "Te", "Te", "Te", "Al", "Al", "Al", "Al", "Al", "Al", "Al", "Al", "Al", "Ru", "Ru", "Ru", "Ru", "Ru", "Ru", "Ru", "Ru", "Ru", "Ru", "Al", "Al", "Al", "Al", "Al", "Al", "Al", "Al", "Al", "Al", "Ru", "Ru", "Ru", "Ru", "Ru", "Ru", "Ru", "Ru", "Ru", "Ru", "Al", "Al", "Al", "Al", "Al", "Al", "Al", "Al", "Al", "Al", "Ru", "Ru", "Ru", "Ru", "Ru", "Ru", "Ru", "Ru", "Ru", "Ru"], "cartesian_positions_angstrom": [[0.163, 5.34, -15.259], [-0.257, 2.308, -15.256], [0.586, 8.382, -15.227], [3.649, 7.933, -15.223], [-5.421, 9.219, -15.211], [-3.304, 2.751, -15.209], [-2.864, 5.788, -15.198], [-5.872, 6.199, -15.193], [-6.312, 3.165, -15.181], [-2.428, 8.807, -15.17], [1.9, 6.632, -13.777], [1.464, 3.593, -13.714], [-1.997, 1.033, -13.703], [-1.544, 4.052, -13.706], [-1.116, 7.069, -13.68], [-4.583, 4.487, -13.673], [-7.634, 4.893, -13.672], [-3.737, 10.527, -13.63], [-0.664, 10.105, -13.628], [-4.169, 7.484, -13.628], [-0.256, 2.31, -12.535], [0.217, 5.364, -12.512], [0.632, 8.338, -12.412], [3.562, 7.894, -12.4], [-3.271, 2.782, -12.376], [-5.487, 9.242, -12.373], [-1.995, 11.803, -12.344], [-2.835, 5.804, -12.347], [-2.415, 8.808, -12.318], [-5.911, 6.192, -12.3], [-2.324, 4.263, -10.092], [2.207, 8.79, -10.049], [-6.42, 4.433, -9.964], [-6.424, 8.515, -9.937], [-2.198, 8.442, -9.721], [-0.057, 4.34, -8.54], [0.045, 8.618, -8.416], [-8.6, 4.358, -8.432], [-4.334, 4.322, -8.353], [-4.363, 8.684, -8.309], [0.017, 10.784, -6.876], [-4.332, 6.479, -6.832], [-4.327, 10.875, -6.861], [-0.01, 2.206, -6.919], [0.007, 6.445, -6.902], [2.162, 6.486, -5.35], [-2.162, 2.162, -5.35], [-2.162, 6.486, -5.35], [-2.162, 10.809, -5.35], [-6.486, 6.486, -5.35], [2.162, 8.647, -3.822], [-2.162, 4.324, -3.822], [-2.162, 8.647, -3.822], [-6.486, 4.324, -3.822], [-6.486, 8.647, -3.822], [-4.324, 8.647, -2.293], [0.0, 0.0, -2.293], [0.0, 4.324, -2.293], [0.0, 8.647, -2.293], [-4.324, 4.324, -2.293], [-4.324, 10.809, -0.764], [0.0, 2.162, -0.764], [0.0, 6.486, -0.764], [0.0, 10.809, -0.764], [-4.324, 6.486, -0.764], [-2.162, 6.486, 0.764], [-2.162, 10.809, 0.764], [-6.486, 6.486, 0.764], [2.162, 6.486, 0.764], [-2.162, 2.162, 0.764], [-2.162, 8.647, 2.293], [-6.486, 4.324, 2.293], [-6.486, 8.647, 2.293], [2.162, 8.647, 2.293], [-2.162, 4.324, 2.293], [0.0, 4.324, 3.822], [0.0, 8.647, 3.822], [-4.324, 4.324, 3.822], [-4.324, 8.647, 3.822], [-8.647, 4.324, 3.822], [0.0, 6.486, 5.35], [0.0, 10.809, 5.35], [-4.324, 6.486, 5.35], [-4.324, 10.809, 5.35], [0.0, 2.162, 5.35], [-6.484, 6.473, 6.874], [2.161, 6.488, 6.879], [-2.165, 2.165, 6.872], [-2.161, 6.525, 6.88], [-2.16, 10.779, 6.882], [-2.145, 4.349, 8.352], [-6.513, 4.296, 8.376], [-6.418, 8.64, 8.386], [2.091, 8.653, 8.404], [-2.15, 8.653, 8.493], [-4.32, 4.336, 9.838], [0.045, 4.362, 9.852], [4.263, 8.601, 9.883], [-4.33, 8.58, 10.028], [0.012, 8.714, 10.074], [0.004, 2.166, 11.242], [-0.056, 6.421, 11.492], [-4.314, 10.831, 11.519], [-4.246, 6.354, 11.532], [-4.374, 2.337, 11.551], [-2.12, 8.713, 13.657], [0.046, 2.231, 13.866], [-2.597, 5.644, 13.896], [-5.578, 6.15, 13.911], [-2.981, 2.633, 13.915], [-5.951, 3.138, 13.913], [0.471, 5.324, 13.946], [-4.704, 12.115, 13.961], [-5.231, 9.249, 13.994], [0.996, 8.21, 14.046], [-7.291, 4.81, 15.197], [-1.266, 3.974, 15.197], [-6.88, 7.875, 15.212], [-1.671, 0.919, 15.231], [-3.832, 7.464, 15.234], [-0.403, 9.971, 15.25], [-0.866, 7.017, 15.267], [-3.367, 10.416, 15.266], [-4.276, 4.392, 15.269], [2.206, 6.556, 15.376], [0.051, 2.235, 16.74], [-5.596, 6.126, 16.759], [-2.96, 2.666, 16.764], [-2.549, 5.685, 16.768], [-6.009, 3.106, 16.772], [0.458, 5.229, 16.788], [-4.688, 12.201, 16.793], [-5.137, 9.127, 16.801], [0.906, 8.304, 16.816], [-2.12, 8.716, 16.829], [-0.817, 6.98, 18.223], [-1.25, 3.955, 18.205], [-1.677, 0.946, 18.212], [2.208, 6.554, 18.237], [-3.853, 7.406, 18.213], [-4.28, 4.394, 18.208], [-0.384, 10.028, 18.213], [-6.878, 7.843, 18.209], [-7.306, 4.834, 18.206], [-3.419, 10.453, 18.225], [0.918, 8.292, 19.68], [0.483, 5.25, 19.681], [0.047, 2.231, 19.678], [-4.713, 12.185, 19.684], [-2.123, 8.717, 19.677], [-2.548, 5.683, 19.672], [-2.974, 2.669, 19.675], [-5.149, 9.142, 19.682], [-5.584, 6.118, 19.677], [-6.016, 3.105, 19.675], [-0.811, 6.986, 21.129], [-1.242, 3.956, 21.142], [-1.676, 0.932, 21.154], [2.209, 6.556, 21.158], [-3.858, 7.417, 21.134], [-4.282, 4.392, 21.132], [-0.384, 10.018, 21.123], [-6.877, 7.851, 21.15], [-7.315, 4.827, 21.154], [-3.428, 10.453, 21.142]]}, "structure_relaxed_in_r2scan": {"lattice_angstrom": [[4.324, 8.647, 0.0], [-8.647, 4.324, 0.0], [-2.288, 3.38, 37.774]], "species": ["Al", "Al", "Al", "Al", "Al", "Al", "Al", "Al", "Al", "Al", "Ru", "Ru", "Ru", "Ru", "Ru", "Ru", "Ru", "Ru", "Ru", "Ru", "Al", "Al", "Al", "Al", "Al", "Al", "Al", "Al", "Al", "Al", "Te", "Te", "Te", "Te", "Te", "Zn", "Zn", "Zn", "Zn", "Zn", "Te", "Te", "Te", "Te", "Te", "Zn", "Zn", "Zn", "Zn", "Zn", "Te", "Te", "Te", "Te", "Te", "Zn", "Zn", "Zn", "Zn", "Zn", "Te", "Te", "Te", "Te", "Te", "Zn", "Zn", "Zn", "Zn", "Zn", "Te", "Te", "Te", "Te", "Te", "Zn", "Zn", "Zn", "Zn", "Zn", "Te", "Te", "Te", "Te", "Te", "Zn", "Zn", "Zn", "Zn", "Zn", "Te", "Te", "Te", "Te", "Te", "Zn", "Zn", "Zn", "Zn", "Zn", "Te", "Te", "Te", "Te", "Te", "Te", "Al", "Al", "Al", "Al", "Al", "Al", "Al", "Al", "Al", "Ru", "Ru", "Ru", "Ru", "Ru", "Ru", "Ru", "Ru", "Ru", "Ru", "Al", "Al", "Al", "Al", "Al", "Al", "Al", "Al", "Al", "Al", "Ru", "Ru", "Ru", "Ru", "Ru", "Ru", "Ru", "Ru", "Ru", "Ru", "Al", "Al", "Al", "Al", "Al", "Al", "Al", "Al", "Al", "Al", "Ru", "Ru", "Ru", "Ru", "Ru", "Ru", "Ru", "Ru", "Ru", "Ru"], "cartesian_positions_angstrom": [[0.163, 5.347, -15.26], [-0.245, 2.311, -15.262], [0.579, 8.371, -15.229], [3.658, 7.919, -15.229], [-5.417, 9.22, -15.205], [-3.312, 2.747, -15.212], [-2.859, 5.788, -15.192], [-5.868, 6.201, -15.196], [-6.31, 3.157, -15.179], [-2.428, 8.805, -15.162], [1.906, 6.636, -13.778], [1.468, 3.6, -13.722], [-1.986, 1.027, -13.756], [-1.543, 4.047, -13.725], [-1.119, 7.067, -13.669], [-4.58, 4.484, -13.678], [-7.616, 4.893, -13.692], [-3.73, 10.53, -13.626], [-0.664, 10.096, -13.627], [-4.168, 7.483, -13.623], [-0.259, 2.299, -12.548], [0.222, 5.373, -12.521], [0.652, 8.342, -12.42], [3.565, 7.903, -12.408], [-3.265, 2.769, -12.389], [-5.483, 9.25, -12.366], [-1.99, 11.793, -12.336], [-2.833, 5.789, -12.343], [-2.416, 8.806, -12.311], [-5.91, 6.189, -12.321], [-2.356, 4.253, -10.078], [2.203, 8.697, -10.018], [-6.417, 4.442, -9.976], [-6.42, 8.56, -9.93], [-2.203, 8.496, -9.728], [-0.069, 4.345, -8.542], [0.027, 8.616, -8.403], [-8.586, 4.362, -8.426], [-4.35, 4.326, -8.343], [-4.361, 8.677, -8.307], [0.012, 10.786, -6.875], [-4.332, 6.482, -6.828], [-4.324, 10.872, -6.863], [-0.01, 2.21, -6.926], [0.004, 6.442, -6.902], [2.162, 6.486, -5.35], [-2.162, 2.162, -5.35], [-2.162, 6.486, -5.35], [-2.162, 10.809, -5.35], [-6.486, 6.486, -5.35], [2.162, 8.647, -3.822], [-2.162, 4.324, -3.822], [-2.162, 8.647, -3.822], [-6.486, 4.324, -3.822], [-6.486, 8.647, -3.822], [-4.324, 8.647, -2.293], [0.0, 0.0, -2.293], [0.0, 4.324, -2.293], [0.0, 8.647, -2.293], [-4.324, 4.324, -2.293], [-4.324, 10.809, -0.764], [0.0, 2.162, -0.764], [0.0, 6.486, -0.764], [0.0, 10.809, -0.764], [-4.324, 6.486, -0.764], [-2.162, 6.486, 0.764], [-2.162, 10.809, 0.764], [-6.486, 6.486, 0.764], [2.162, 6.486, 0.764], [-2.162, 2.162, 0.764], [-2.162, 8.647, 2.293], [-6.486, 4.324, 2.293], [-6.486, 8.647, 2.293], [2.162, 8.647, 2.293], [-2.162, 4.324, 2.293], [0.0, 4.324, 3.822], [0.0, 8.647, 3.822], [-4.324, 4.324, 3.822], [-4.324, 8.647, 3.822], [-8.647, 4.324, 3.822], [0.0, 6.486, 5.35], [0.0, 10.809, 5.35], [-4.324, 6.486, 5.35], [-4.324, 10.809, 5.35], [0.0, 2.162, 5.35], [-6.483, 6.477, 6.874], [2.162, 6.49, 6.886], [-2.166, 2.164, 6.872], [-2.16, 6.528, 6.888], [-2.16, 10.781, 6.89], [-2.144, 4.345, 8.352], [-6.506, 4.306, 8.376], [-6.415, 8.639, 8.396], [2.093, 8.658, 8.41], [-2.145, 8.656, 8.506], [-4.314, 4.343, 9.839], [0.042, 4.35, 9.854], [4.277, 8.626, 9.88], [-4.317, 8.572, 10.039], [0.013, 8.73, 10.087], [-0.034, 2.173, 11.272], [0.011, 6.414, 11.482], [-4.422, 10.85, 11.505], [-4.226, 6.347, 11.541], [-4.391, 2.359, 11.556], [-2.119, 8.717, 13.63], [0.053, 2.233, 13.877], [-2.595, 5.636, 13.91], [-5.574, 6.147, 13.908], [-2.986, 2.635, 13.912], [-5.948, 3.147, 13.926], [0.475, 5.325, 13.94], [-4.702, 12.106, 13.956], [-5.224, 9.24, 14.01], [0.996, 8.213, 14.056], [-7.29, 4.811, 15.202], [-1.264, 3.973, 15.202], [-6.875, 7.874, 15.216], [-1.669, 0.921, 15.23], [-3.821, 7.457, 15.245], [-0.41, 9.976, 15.264], [-0.86, 7.022, 15.271], [-3.365, 10.412, 15.278], [-4.273, 4.395, 15.291], [2.209, 6.554, 15.384], [0.052, 2.236, 16.731], [-5.586, 6.139, 16.748], [-2.966, 2.653, 16.752], [-2.542, 5.694, 16.768], [-6.009, 3.1, 16.773], [0.452, 5.238, 16.776], [-4.679, 12.194, 16.782], [-5.128, 9.124, 16.8], [0.903, 8.306, 16.812], [-2.117, 8.711, 16.834], [-0.814, 6.981, 18.225], [-1.254, 3.953, 18.205], [-1.671, 0.94, 18.207], [2.211, 6.554, 18.24], [-3.849, 7.402, 18.222], [-4.276, 4.394, 18.216], [-0.384, 10.031, 18.222], [-6.878, 7.851, 18.209], [-7.296, 4.84, 18.203], [-3.414, 10.451, 18.223], [0.924, 8.291, 19.673], [0.482, 5.252, 19.674], [0.05, 2.23, 19.666], [-4.705, 12.186, 19.673], [-2.122, 8.716, 19.673], [-2.541, 5.685, 19.67], [-2.964, 2.665, 19.668], [-5.146, 9.145, 19.675], [-5.585, 6.121, 19.671], [-6.017, 3.108, 19.67], [-0.804, 6.993, 21.12], [-1.232, 3.956, 21.125], [-1.671, 0.931, 21.133], [2.215, 6.557, 21.139], [-3.86, 7.419, 21.123], [-4.277, 4.39, 21.118], [-0.379, 10.019, 21.104], [-6.874, 7.853, 21.133], [-7.314, 4.829, 21.134], [-3.428, 10.456, 21.127]]}}, {"contact_face": "(110)", "contact_strains_percent": [2.5, -3.3], "area_angstrom2": 74.8, "formula": "Al43Ru42Te30Zn28", "electron_barrier_eV": 1.18, "hole_barrier_eV": 0.78, "interface_energy_J_per_m2": 1.23, "rough_electron_barriers_at_the_semiconductors_upper_and_lower_faces_from_the_field_in_its_middle_eV": [1.34, 1.02], "k_mesh": [4, 4, 1], "largest_force_eV_per_angstrom": 0.054, "relaxation_settled": true, "thickest_mixed_layer_angstrom": 0.2, "contact_atoms": 85, "contact_atoms_over_3.6_angstrom_from_the_semiconductors": 62, "structure_from_the_learned_potential": {"lattice_angstrom": [[8.647, 0.0, 0.0], [0.0, 8.647, 0.0], [2.164, -0.009, 37.571]], "species": ["Al", "Al", "Ru", "Ru", "Ru", "Ru", "Al", "Al", "Al", "Al", "Ru", "Ru", "Al", "Al", "Al", "Al", "Al", "Al", "Ru", "Ru", "Ru", "Ru", "Ru", "Ru", "Te", "Te", "Te", "Te", "Zn", "Zn", "Zn", "Zn", "Te", "Te", "Te", "Te", "Zn", "Zn", "Zn", "Zn", "Te", "Te", "Te", "Te", "Zn", "Zn", "Zn", "Zn", "Te", "Te", "Te", "Te", "Zn", "Zn", "Zn", "Zn", "Te", "Te", "Te", "Te", "Zn", "Zn", "Zn", "Zn", "Te", "Te", "Te", "Te", "Zn", "Zn", "Zn", "Zn", "Te", "Te", "Te", "Te", "Zn", "Zn", "Zn", "Al", "Te", "Te", "Zn", "Ru", "Ru", "Ru", "Ru", "Ru", "Ru", "Al", "Al", "Al", "Al", "Al", "Al", "Al", "Ru", "Al", "Al", "Al", "Al", "Al", "Ru", "Ru", "Ru", "Ru", "Ru", "Ru", "Al", "Ru", "Al", "Ru", "Al", "Ru", "Al", "Ru", "Al", "Ru", "Al", "Ru", "Al", "Ru", "Al", "Ru", "Al", "Ru", "Al", "Ru", "Al", "Ru", "Al", "Ru", "Al", "Ru", "Al", "Ru", "Al", "Ru", "Al", "Ru", "Al", "Ru", "Al"], "cartesian_positions_angstrom": [[2.168, 6.492, -14.475], [6.492, 6.492, -14.474], [4.33, 7.935, -14.443], [8.654, 7.935, -14.447], [8.654, 5.049, -14.449], [4.33, 5.049, -14.445], [6.492, 0.732, -14.362], [6.492, 3.604, -14.363], [2.169, 0.732, -14.362], [2.168, 3.604, -14.364], [8.654, 2.168, -14.375], [4.33, 2.168, -14.37], [8.653, 3.621, -12.355], [4.329, 3.622, -12.351], [8.652, 0.716, -12.353], [4.328, 0.715, -12.35], [8.653, 6.492, -12.346], [4.33, 6.492, -12.343], [6.494, 5.082, -12.301], [6.492, 7.902, -12.298], [2.169, 5.082, -12.301], [2.168, 7.902, -12.299], [2.165, 2.17, -11.898], [6.489, 2.17, -11.897], [2.156, 0.279, -9.951], [2.157, 4.057, -9.953], [6.48, 0.279, -9.951], [6.481, 4.057, -9.953], [8.642, 0.062, -8.417], [4.318, 0.062, -8.417], [-0.005, 4.268, -8.416], [4.318, 4.268, -8.417], [4.324, 6.488, -6.961], [4.324, 2.165, -6.83], [0.0, 6.488, -6.961], [0.0, 2.165, -6.83], [6.486, 2.162, -5.35], [6.486, 6.486, -5.35], [2.162, 2.162, -5.35], [2.162, 6.486, -5.35], [6.486, 4.324, -3.822], [6.486, 8.647, -3.822], [2.162, 4.324, -3.822], [2.162, 8.647, -3.822], [0.0, 0.0, -2.293], [0.0, 4.324, -2.293], [4.324, 0.0, -2.293], [4.324, 4.324, -2.293], [0.0, 2.162, -0.764], [0.0, 6.486, -0.764], [4.324, 2.162, -0.764], [4.324, 6.486, -0.764], [2.162, 6.486, 0.764], [2.162, 2.162, 0.764], [6.486, 6.486, 0.764], [6.486, 2.162, 0.764], [2.162, 8.647, 2.293], [2.162, 4.324, 2.293], [6.486, 8.647, 2.293], [6.486, 4.324, 2.293], [4.324, 4.324, 3.822], [4.324, 0.0, 3.822], [8.647, 4.324, 3.822], [8.647, 0.0, 3.822], [4.324, 6.486, 5.35], [4.324, 2.162, 5.35], [8.647, 6.486, 5.35], [8.647, 2.162, 5.35], [6.479, 2.158, 6.758], [6.479, 6.475, 6.963], [2.168, 2.175, 6.851], [2.171, 6.486, 6.964], [6.497, 4.126, 8.388], [2.169, 4.239, 8.458], [6.435, 0.201, 8.435], [2.198, 0.116, 8.496], [4.088, 3.622, 10.257], [0.298, 3.623, 10.3], [0.284, 0.73, 10.32], [4.226, 0.652, 10.336], [4.879, 6.418, 10.42], [8.153, 6.486, 10.436], [6.598, 2.262, 10.494], [4.412, 2.166, 12.278], [8.59, 2.173, 12.35], [4.315, 7.91, 12.442], [0.02, 7.924, 12.495], [0.031, 5.054, 12.497], [4.32, 5.043, 12.499], [2.177, 3.58, 12.536], [2.174, 0.742, 12.541], [2.173, 6.485, 12.614], [6.494, 0.675, 12.632], [6.498, 3.66, 12.671], [6.499, 6.486, 12.74], [4.334, 0.739, 14.611], [2.177, 2.162, 14.635], [4.336, 3.578, 14.639], [8.661, 0.744, 14.641], [8.66, 3.582, 14.647], [4.318, 6.485, 14.654], [0.03, 6.488, 14.657], [2.178, 7.945, 14.665], [2.175, 5.026, 14.67], [6.494, 2.157, 14.682], [6.495, 7.936, 14.723], [6.497, 5.042, 14.737], [8.661, 7.93, 16.786], [2.174, 6.486, 16.778], [4.334, 7.932, 16.78], [6.496, 6.49, 16.826], [8.664, 2.162, 16.779], [2.173, 0.726, 16.782], [4.33, 2.158, 16.771], [6.498, 0.73, 16.814], [8.659, 5.042, 16.788], [2.174, 3.597, 16.784], [4.334, 5.041, 16.786], [6.496, 3.59, 16.815], [6.495, 7.931, 18.922], [8.656, 6.485, 18.908], [2.172, 7.927, 18.904], [4.334, 6.486, 18.905], [6.496, 2.161, 18.926], [8.658, 0.729, 18.914], [2.172, 2.161, 18.912], [4.332, 0.729, 18.911], [6.494, 5.04, 18.922], [8.658, 3.593, 18.914], [2.172, 5.042, 18.904], [4.332, 3.591, 18.91], [4.331, 7.934, 21.026], [6.494, 6.485, 21.022], [8.657, 7.934, 21.027], [2.17, 6.485, 21.013], [4.331, 2.16, 21.076], [6.494, 0.729, 21.041], [8.657, 2.16, 21.077], [2.17, 0.728, 21.03], [4.331, 5.035, 21.025], [6.494, 3.592, 21.04], [8.657, 5.035, 21.027], [2.17, 3.593, 21.029]]}, "structure_relaxed_in_r2scan": {"lattice_angstrom": [[8.647, 0.0, 0.0], [0.0, 8.647, 0.0], [2.167, -0.01, 37.561]], "species": ["Al", "Al", "Ru", "Ru", "Ru", "Ru", "Al", "Al", "Al", "Al", "Ru", "Ru", "Al", "Al", "Al", "Al", "Al", "Al", "Ru", "Ru", "Ru", "Ru", "Ru", "Ru", "Te", "Te", "Te", "Te", "Zn", "Zn", "Zn", "Zn", "Te", "Te", "Te", "Te", "Zn", "Zn", "Zn", "Zn", "Te", "Te", "Te", "Te", "Zn", "Zn", "Zn", "Zn", "Te", "Te", "Te", "Te", "Zn", "Zn", "Zn", "Zn", "Te", "Te", "Te", "Te", "Zn", "Zn", "Zn", "Zn", "Te", "Te", "Te", "Te", "Zn", "Zn", "Zn", "Zn", "Te", "Te", "Te", "Te", "Zn", "Zn", "Zn", "Al", "Te", "Te", "Zn", "Ru", "Ru", "Ru", "Ru", "Ru", "Ru", "Al", "Al", "Al", "Al", "Al", "Al", "Al", "Ru", "Al", "Al", "Al", "Al", "Al", "Ru", "Ru", "Ru", "Ru", "Ru", "Ru", "Al", "Ru", "Al", "Ru", "Al", "Ru", "Al", "Ru", "Al", "Ru", "Al", "Ru", "Al", "Ru", "Al", "Ru", "Al", "Ru", "Al", "Ru", "Al", "Ru", "Al", "Ru", "Al", "Ru", "Al", "Ru", "Al", "Ru", "Al", "Ru", "Al", "Ru", "Al"], "cartesian_positions_angstrom": [[2.166, 6.492, -14.463], [6.491, 6.493, -14.46], [4.328, 7.941, -14.444], [8.652, 7.943, -14.454], [8.652, 5.042, -14.454], [4.328, 5.044, -14.444], [6.489, 0.742, -14.343], [6.489, 3.595, -14.344], [2.168, 0.742, -14.345], [2.168, 3.595, -14.345], [8.652, 2.168, -14.404], [4.328, 2.168, -14.393], [8.651, 3.6, -12.359], [4.327, 3.602, -12.354], [8.651, 0.737, -12.359], [4.327, 0.735, -12.354], [8.651, 6.492, -12.349], [4.328, 6.492, -12.349], [6.491, 5.069, -12.317], [6.492, 7.915, -12.316], [2.163, 5.069, -12.318], [2.164, 7.914, -12.319], [2.165, 2.168, -11.914], [6.489, 2.168, -11.912], [2.161, 0.289, -9.965], [2.161, 4.047, -9.964], [6.489, 0.289, -9.962], [6.489, 4.047, -9.963], [8.648, 0.059, -8.418], [4.324, 0.059, -8.421], [0.001, 4.27, -8.417], [4.324, 4.271, -8.42], [4.324, 6.489, -6.95], [4.324, 2.164, -6.832], [0.0, 6.488, -6.949], [0.0, 2.164, -6.83], [6.486, 2.162, -5.35], [6.486, 6.486, -5.35], [2.162, 2.162, -5.35], [2.162, 6.486, -5.35], [6.486, 4.324, -3.822], [6.486, 8.647, -3.822], [2.162, 4.324, -3.822], [2.162, 8.647, -3.822], [0.0, 0.0, -2.293], [0.0, 4.324, -2.293], [4.324, 0.0, -2.293], [4.324, 4.324, -2.293], [0.0, 2.162, -0.764], [0.0, 6.486, -0.764], [4.324, 2.162, -0.764], [4.324, 6.486, -0.764], [2.162, 6.486, 0.764], [2.162, 2.162, 0.764], [6.486, 6.486, 0.764], [6.486, 2.162, 0.764], [2.162, 8.647, 2.293], [2.162, 4.324, 2.293], [6.486, 8.647, 2.293], [6.486, 4.324, 2.293], [4.324, 4.324, 3.822], [4.324, 0.0, 3.822], [8.647, 4.324, 3.822], [8.647, 0.0, 3.822], [4.324, 6.486, 5.35], [4.324, 2.162, 5.35], [8.647, 6.486, 5.35], [8.647, 2.162, 5.35], [6.48, 2.163, 6.757], [6.48, 6.476, 6.946], [2.167, 2.172, 6.856], [2.169, 6.486, 6.978], [6.503, 4.144, 8.373], [2.169, 4.227, 8.462], [6.421, 0.191, 8.419], [2.194, 0.123, 8.502], [4.097, 3.636, 10.262], [0.285, 3.641, 10.301], [0.261, 0.7, 10.323], [4.229, 0.623, 10.353], [4.864, 6.421, 10.424], [8.16, 6.484, 10.458], [6.588, 2.253, 10.512], [4.435, 2.162, 12.28], [8.578, 2.17, 12.361], [4.303, 7.908, 12.466], [0.037, 7.929, 12.529], [0.046, 5.041, 12.529], [4.303, 5.041, 12.523], [2.18, 3.576, 12.54], [2.178, 0.739, 12.544], [2.171, 6.483, 12.609], [6.494, 0.641, 12.653], [6.497, 3.69, 12.691], [6.5, 6.481, 12.732], [4.334, 0.733, 14.584], [2.178, 2.157, 14.641], [4.335, 3.577, 14.617], [8.662, 0.74, 14.631], [8.661, 3.581, 14.634], [4.313, 6.484, 14.644], [0.037, 6.484, 14.652], [2.176, 7.945, 14.676], [2.177, 5.021, 14.68], [6.494, 2.153, 14.687], [6.496, 7.927, 14.752], [6.496, 5.046, 14.766], [8.655, 7.926, 16.782], [2.172, 6.483, 16.772], [4.338, 7.93, 16.77], [6.497, 6.488, 16.848], [8.666, 2.161, 16.772], [2.17, 0.719, 16.785], [4.328, 2.153, 16.755], [6.5, 0.732, 16.827], [8.654, 5.038, 16.783], [2.174, 3.598, 16.786], [4.34, 5.037, 16.779], [6.496, 3.581, 16.827], [6.495, 7.929, 18.93], [8.653, 6.482, 18.908], [2.172, 7.918, 18.896], [4.338, 6.484, 18.905], [6.496, 2.158, 18.93], [8.659, 0.728, 18.909], [2.172, 2.159, 18.905], [4.332, 0.728, 18.906], [6.494, 5.036, 18.929], [8.659, 3.59, 18.911], [2.173, 5.046, 18.896], [4.332, 3.587, 18.904], [4.334, 7.931, 21.023], [6.495, 6.482, 21.022], [8.656, 7.932, 21.026], [2.171, 6.483, 21.008], [4.332, 2.159, 21.072], [6.494, 0.726, 21.035], [8.657, 2.158, 21.074], [2.172, 0.723, 21.014], [4.334, 5.033, 21.023], [6.495, 3.591, 21.035], [8.656, 5.033, 21.026], [2.171, 3.594, 21.014]]}}], "notes_on_the_results": {"notes": ["in cells 1 and 2 the two interfaces together are rich in the semiconductor's anions, as the search could choose among a face's endings and add atoms; a real contact with fewer to draw on could have another barrier", "the search could add or remove atoms at the chemical potentials given, as if from a reservoir, and the interface energy includes what that gained; had the two crystals been their only source, with pure elements left over, the same cells would give 1.58 J/m², or less if those elements reacted in turn", "the calculated gap is 0.2 to 0.4 eV narrower than the measured one"]}, "run_times": ["structure search with the learned potential PET-MAD, 5 runs (66 to 165 atoms): 413 to 865 s each on 16 vCPUs (AMD EPYC).", "r²SCAN relaxation in our DFT code, 3 runs (66 to 165 atoms): 129 to 235 s each on 16 vCPUs (AMD EPYC, Intel Xeon).", "r²SCAN single point in our DFT code (66 atoms): 127 s on 16 vCPUs (AMD EPYC).", "r²SCAN single point in our DFT code (165 atoms): 208 s on 60 vCPUs (Intel Xeon).", "r²SCAN single point in our DFT code (143 atoms): 888 s on 16 vCPUs (Intel Xeon)."]}